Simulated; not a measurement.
{"formula": "NbN", "space_group": "Fm-3m", "property": "the elastic constants, and the bulk, shear and Young's moduli, in a hybrid", "method": {"name": "small strains in a hybrid, starting from the crystal as relaxed in HSEsol", "program": "dft", "run_in": "HSEsol", "as_run": ["The DFT code strained the relaxed crystal in HSEsol. Its stresses are corrected for a coarse k-mesh by runs of r²SCAN. r²SCAN has next to no gap there, so that correction is rough."], "in_general": "The crystal is strained slightly along each independent direction, in the hybrid that relaxed it and its own magnetic order. Each cell's atoms are relaxed on a coarse k-mesh, and r²SCAN's change of stress on a fine one corrects for that, except in a magnetic or correlated insulator, or where a strain nearly closes r²SCAN's gap. The moduli are Hill's means at 0 K. The DFT code relaxes the crystal and each strained cell's atoms, and gives the stresses. Our own scripts combine them and fit the constants."}, "caution": "Some of these results are doubtful; see the notes after them.", "values": {"bulk_modulus_in_GPa": 364, "shear_modulus_in_GPa": 161, "Young's_modulus_in_GPa": 421}, "structure": {"cell": {"a": 4.356}, "sites": [["Nb", "4a", 0, 0, 0], ["N", "4b", 0.5, 0.5, 0.5]], "relaxed_in": "HSEsol", "starting_structure": "a measured one from the Crystallography Open Database"}, "notes_on_the_results": {"notes": ["The DFT code strained the relaxed crystal in HSEsol. Its stresses are corrected for a coarse k-mesh by runs of r²SCAN. r²SCAN has next to no gap there, so that correction is rough.", "Elastic constants in GPa (atoms relaxed under strains of about 2%): C₁₁ = 816, C₁₂ = 137, C₄₄ = 92.7.", "A polycrystal, by Hill's mean: bulk modulus 364 GPa, shear modulus 161 GPa, Young's modulus 421 GPa, Poisson's ratio 0.31. The crystal is so anisotropic that the mean is only a rough guide, since Reuss's and Voigt's bounds put the shear modulus between 131 and 191 GPa.", "With 3,375 k-points on the coarse mesh in place of 2,197, the bulk and shear moduli are 364 and 161 GPa, and single strains' stiffnesses move by up to 1%.", "Held at the hybrid's lattice and not its own, and with its atoms relaxed, r²SCAN gives a bulk modulus of 382 GPa and a shear modulus of 146 GPa."], "on_the_method": {"caveats": ["With 3,375 k-points on the coarse mesh in place of 2,197, the bulk and shear moduli are 364 and 161 GPa, and single strains' stiffnesses move by up to 1%."]}}, "run_times": {"this_calculation": ["r²SCAN relaxation in a fixed cell for the elastic constants (2 atoms, 26×26×26 k-mesh, 1 step): 8 s on 4 vCPUs (Intel Xeon).", "r²SCAN relaxation in a fixed cell for the elastic constants, 2 runs (2 atoms, 26×26×26 k-mesh, 1 step): 9 s each on 16 vCPUs (Intel Xeon).", "HSEsol relaxation in a fixed cell for the elastic constants, 2 runs (2 atoms, 13×13×13 k-mesh, 1 step): 54 to 56 s each on 16 vCPUs (Intel Xeon).", "r²SCAN single point for the elastic constants, 6 runs (2 atoms): from 4 s (13×13×13 k-mesh) to 20 s (26×26×26 k-mesh) on 4 vCPUs (Intel Xeon), summing to 58 s.", "HSEsol single point for the elastic constants, 2 runs (2 atoms, 15×15×15 k-mesh): 70 to 96 s each on 16 vCPUs.", "Together these used 83 vCPU-minutes."]}}